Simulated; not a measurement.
{"formula": "AgZn2AlSe4", "space_group": "I-42m", "property": "point defect", "of": {"defect": "N on Se's site"}, "method": {"name": "HSE06 supercell at one k-point, with the atoms held where r²SCAN left them after a search in PBEsol, and corrected for its size", "program": "VASP 6.6.1, with our DFT code for the band gap and the permittivities, and pydefect 0.10.1 for the correction", "known_error": "Only two deep acceptors' levels were checked, which were 0.06 and 0.13 eV deeper than measured; it binds localised holes less deeply than our study in r²SCAN, by up to 2 eV in the widest gaps."}, "notes": ["Charges from +1 to −1 were calculated, in a supercell of 48 atoms whose images lie 10.8 Å apart. There, at one mean-value k-point, away from Γ, VASP relaxed ten defect structures with PBEsol, and then, with r²SCAN, the best at each charge that the defect held. A relaxation stops, often at its first step in the second functional, once it is predicted to gain under 4 meV more in the first or 8 meV in the second, and that gain is counted. One that runs out of steps may have up to 50 meV left. The size correction (after Kumagai and Oba) uses a static permittivity of 9.0 to 9.3 by axis.", "Only the nearest neighbours are listed, so longer bonds may be left out.", "The remaining notes are on the crystal's structure and ground state.", "r²SCAN puts Cu's and Ag's filled d levels too high, so such a compound's gap is typically 0.6 to 1.1 eV too narrow, and can close."], "caution": "Some of these results are doubtful; see the notes after them.", "values": {"host_band_gap_eV": 2.21, "stable_charges": null, "transition_levels": [{"charges": "+1/0", "above_valence_band_eV": null, "below_conduction_band_eV": null}, {"charges": "0/-1", "above_valence_band_eV": null, "below_conduction_band_eV": null}]}, "structure": {"cell": {"a": 5.813, "c": 11.202}, "sites": [["Ag", "2a", 0, 0, 0], ["Zn", "4d", 0, 0.5, 0.25], ["Al", "2b", 0, 0, 0.5], ["Se", "8i", 0.2328, 0.2328, 0.3714]], "relaxed_in": "r²SCAN", "starting_structure": "a calculated one, made by putting other elements into a structure from the Materials Project or the Crystallography Open Database and relaxing it with the learned potential PET-OMat"}, "ground_state": {"method": "r²SCAN", "program": "our DFT code", "energy_above_hull_meV_per_atom": 10, "magnetic_order": "none"}, "notes_on_the_results": {"notes": ["VASP then ran HSE06 on three of the defect's structures and on the perfect cell, with the atoms held. Those are the states that were stable in r²SCAN or might become so, and the hybrid hasn't tested any other charge. The valence-band top is the perfect cell's highest level, moved by r²SCAN's step from its k-point to the true top, and the gap of 2.2 eV is HSE06's by our DFT code.", "As the Fermi level rises through the gap, the defect's charge seems to go from +1 to 0, then −1. (+1/0) isn't settled: at a charge of 0, the study in r²SCAN, with self-interaction taken out, traps its hole, and the hybrid binds it less than that study does, and by under 0.6 eV if at all, on a structure from that study. The charge of +1 may not be stable at all, since the state at a charge of 0 may lie lower. (0/−1) isn't settled: at a charge of 0, the study in r²SCAN, with self-interaction taken out, traps its hole, and the hybrid binds it less than that study does, and by under 0.6 eV if at all, on a structure from that study. Whatever that state's energy, the charges +1 and −1 cross 0.10 eV above the valence-band top and 2.11 eV below the conduction-band bottom, so the acceptor level is at least that deep.", "Counting from the valence-band top, the study from r²SCAN's energies, in the same gap, has (0/−1) at 0.37 eV. That study's energy at a charge of 0 isn't plain r²SCAN's, whose self-interaction tends to spread a carrier. The trapped hole's energy is taken from its orbital, as calculated in the same structure without that carrier.", "At a charge of −1, it has 1 Al at 1.82 Å, 2 Zn at 1.96 Å and 1 Ag at 2.27 Å, where Se had 1 Al at 2.40 Å, 2 Zn at 2.47 Å and 1 Ag at 2.63 Å. At a charge of +1, it has 1 Al at 1.90 Å, 1 Se at 2.03 Å and 2 Zn at 2.09 Å, where Se had 1 Al at 2.40 Å, 2 Zn at 2.47 Å and 1 Ag at 2.63 Å (of which 1 Ag is now 4.09 Å away), and lies 1.0 Å off the site, and one Se atom has moved 0.9 Å towards the defect's site.", "With self-interaction taken out, the study in r²SCAN traps a hole 0.37 eV from the valence-band top, at a charge of 0. Methods can differ by half an eV or more on such a carrier, even on one structure.", "These further numbers aren't settled. A state at a charge of 0 isn't counted, since a carrier is bound less than in r²SCAN with its self-interaction taken out. If it is counted, then by HSE06's own states, at +1, 0 and −1, (+1/0) lies 0.05 eV above the valence-band top, and (0/−1) lies 0.15 eV above the valence-band top.", "No starting structure put a second hole into the first one's distortion, so a state with two may lie lower than any here, which would deepen its level or add one."]}, "run_times": {"this_property": ["Our DFT code, r²SCAN single point (8 atoms, 75 k-points): 8 s on 4 vCPUs (Intel Xeon Platinum 8488C).", "Our DFT code, HSE06 single point with band energies (8 atoms, 75 k-points, bands at 3 k-points): 44 s on 16 vCPUs (Intel Xeon).", "Our DFT code, r²SCAN single point with band energies (8 atoms, 5×5×5 k-mesh, bands at 4 k-points): 10 s on 4 vCPUs (Intel Xeon).", "Our DFT code, r²SCAN DFPT Γ-point phonons, permittivity and Born charges with their ground state (8 atoms, 75 k-points, 7×7×7 k-mesh for the density and further k-points of its own for the field's response): 45 s on 16 vCPUs (AMD EPYC).", "pydefect, finite-size charge corrections, 15 runs: 2 to 3 s each on 4 vCPUs (AMD EPYC), summing to 32 s.", "Its runs, timed or not, include those on the perfect crystal, and the semilocal search for the defect's structures."]}}